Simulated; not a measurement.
{"series": "added HX (2.0 per nm², or 1/6 for each (1×1) cell of the unreconstructed face), on 4H-SiC(0001), with one H on each top Si atom", "what_changes": "the halogen X", "about": "These values are gathered from the members' own records, and the series may have further members that aren't given here. A pair of members is compared in the methods that have both. The methods disagree on it if two put it in opposite orders, each by more than any stated margin, and it's otherwise too close to tell if one is within that margin. Signs are counted likewise. A percentage is null where the mean size is within the margin. Agreement between methods doesn't show that they're right.", "quantities": [{"quantity": "the mean energy of HX(g) → HX(surface, split or whole), in eV", "methods_and_checks": ["r²SCAN+rVV10, on the lowest structures that a search on learned potentials and DFT's relaxations found. A mean or a change counts from the starting surface. RPBE, rev-vdW-DF2 and HSE06 are single points on the r²SCAN+rVV10 structures and lattice, and of those only rev-vdW-DF2 has dispersion. The cell keeps the untreated lattice, so a modified layer can be strained. Energies have no zero-point, thermal or spin–orbit terms, and none is a barrier. Against measurements, r²SCAN+rVV10 overbound atoms on metals by a mean 12% of their bonds (28% for halogens), where RPBE erred by 5%, and its shifts of levels were off by 38%. Both missed our marks. No binding energy was checked on a semiconductor."], "agreement": {"margin": 0.03, "all methods": {"on_each_pair's_order": {"agree": 1, "disagree": 0}}, "RPBE against r²SCAN+rVV10": {"on_each_pair's_order": {"agree": 1, "disagree": 0}, "mean_difference": 0.45, "mean_absolute_difference_as_percent_of_the_mean_size": 56.6}, "rev-vdW-DF2 against r²SCAN+rVV10": {"on_each_pair's_order": {"agree": 1, "disagree": 0}, "mean_difference": 0.12, "mean_absolute_difference_as_percent_of_the_mean_size": 15.1}, "HSE06 against r²SCAN+rVV10": {"on_each_pair's_order": {"agree": 1, "disagree": 0}, "mean_difference": 0.235, "mean_absolute_difference_as_percent_of_the_mean_size": 29.6}}}, {"quantity": "the rise of the vacuum level over the slab's inside, in eV", "methods_and_checks": ["r²SCAN+rVV10, on the lowest structures that a search on learned potentials and DFT's relaxations found. A mean or a change counts from the starting surface. RPBE, rev-vdW-DF2 and HSE06 are single points on the r²SCAN+rVV10 structures and lattice, and of those only rev-vdW-DF2 has dispersion. The cell keeps the untreated lattice, so a modified layer can be strained. Energies have no zero-point, thermal or spin–orbit terms, and none is a barrier. Against measurements, r²SCAN+rVV10 overbound atoms on metals by a mean 12% of their bonds (28% for halogens), where RPBE erred by 5%, and its shifts of levels were off by 38%. Both missed our marks. No binding energy was checked on a semiconductor. A rebuilt layer's shift of levels depends on the structure that its search ended in, which all the methods share. In 76 such layers a second search moved it by a mean 22% (0.24 eV) in r²SCAN+rVV10, and by up to 2 eV, with a change of sign. It moved 78 plain overlayers' shifts by a mean 4%, and seven of those by 0.05 to 0.5 eV."], "agreement": {"margin": 0.03, "all methods": {"on_each_pair's_order": {"agree": 0, "disagree": 0, "too_close_to_tell": 1}}, "RPBE against r²SCAN+rVV10": {"on_each_pair's_order": {"agree": 0, "disagree": 0, "too_close_to_tell": 1}, "mean_difference": 0.0, "mean_absolute_difference_as_percent_of_the_mean_size": 0.0}, "rev-vdW-DF2 against r²SCAN+rVV10": {"on_each_pair's_order": {"agree": 0, "disagree": 0, "too_close_to_tell": 1}, "mean_difference": -0.015, "mean_absolute_difference_as_percent_of_the_mean_size": 7.3}, "HSE06 against r²SCAN+rVV10": {"on_each_pair's_order": {"agree": 0, "disagree": 0, "too_close_to_tell": 1}, "mean_difference": 0.04, "mean_absolute_difference_as_percent_of_the_mean_size": 19.5}}}]}